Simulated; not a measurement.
{"material": "Al0.67Sc0.33N with Ga on 25% of the cation sites, stress-free", "wanted": "its permittivity, stiffness and piezoelectric constants", "series": ["Wurtzites with 12 Ga on cation sites, in a cell of 48 formula units, stress-free: the host changes", "Al0.67Sc0.33N with n Ga on cation sites, in a cell of 48 formula units, stress-free: the number n changes"], "method": "Plane-wave PAW DFT in our DFT code, at 0 K, in a neutral periodic cell of 48 formula units, Al20Sc16Ga12N48, with a smooth cutoff centred at 570 eV (510 in HSE06). Structures were searched with the learned potential PET-MAD, and relaxed on the forces of r²SCAN+rVV10. The cations are in one fixed quasi-random arrangement. The cell's a and c are relaxed, and it keeps its hexagonal shape. Values in r²SCAN, PBEsol, LDA and HSE06 are each relaxed again in that functional, on its own lattice. Gaps are between the last filled and the first empty level on four k-points that include Γ, after a search for lower electronic states. Optical permittivities and Born charges are by perturbation theory, on k-points that our DFT code refines. The ions' harmonic response, the stiffness and the Berry phases are by finite differences on the k-point (¼, ¼, ¼), and in HSE06 on those four points.", "definitions": "Permittivities are relative and at fixed strain, stiffnesses are at fixed field, and piezoelectric constants are the proper ones. All are those of one domain, with no part from moving walls, hopping defects or a change of phase. Axis 3 is c, from a cation to the anion that it bonds along c, and the tensors are averaged about it. d33f = e33/C33 and e31f = e31 − e33·C13/C33 are a clamped film's, kt² = e33²/(e33² + ε₀·ε33·C33), and the sound speed is the longitudinal one at open circuit. The effective polar frequency is that at which one vibration with all the Born charges' strength would give the ions' part of the permittivity. The shifts are means along axis 3, for a field or a strain along it, and linearity is tested only there. Coordinations are Hoppe's effective ones.", "known_errors": ["Mean errors of r²SCAN+rVV10 against measurements at room temperature, with marks that were set beforehand: undoped wurtzites' stiffness, 5% on 15 values (mark 10%); undoped wurtzites' piezoelectric constants, 17% on 6 values (mark 20%); undoped wurtzites' static permittivity, 8% on 5 values (mark 15%); AlScN's stiffness, 5% on 14 values (mark 10%) and 8% on 6 changes with doping (mark 50%); AlScN's piezoelectric constants e, 10% on 11 values (mark 20%) and 22% on 2 changes with doping (mark 50%); AlScN's piezoelectric constants d, 13% on 7 values (mark 30%); d33 in wurtzite alloys other than AlScN, 57% on 4 values (mark 30%), which misses; their gain in d33, 37% on 6 changes with doping (mark 50%); AlN alloys' coupling, 36% on 7 values (mark 30%) and 65% on 2 changes with doping (mark 50%), which misses; AlN alloys' sound speed, 6% on 5 values (mark 7%) and 20% on 3 changes with doping (mark 50%); AlN alloys' static permittivity, 19% on 8 values (mark 20%); wurtzites' optical permittivity, 12% on 11 values (mark 10%) and 37% on 5 changes with doping (mark 50%), which misses.", "For AlN and its alloys alone, the sizes were off by these amounts: static permittivity −35 to +15% (9 values); constants e −13 to +24% (14 values); constants d −22 to +28% (9 values); coupling −4 to +94% (7 values); stiffness −16 to +14% (19 values); optical permittivity −6 to −3% (3 values).", "Most alloys' measured values are films' or resonators', and laboratories differ by up to about half, so that error may not all be the method's. Strained films, GaN's piezoelectric constants and hosts other than AlN, GaN and ZnO weren't checked against measurements.", "Against denser k-meshes, in three alloys, the semilocal permittivities, stiffnesses and e33 moved by 0.2% at most, and the shears' e by under 2%.", "In 8 polar cells VASP, along our DFT code's patterns of shifts, differed on average by 12.6% in the ions' part of ε33, 1.2% in e33 and 0.3% in C33.", "In 12 nitride alloys, the standard deviation between two or three quasi-random arrangements was 0 to 8% in e33, 1 to 12% in d33f and 0 to 5% in ε33."], "phases": {"wurtzite": {"static_permittivity_33": {"r²SCAN+rVV10": 12.98, "r²SCAN": 12.97, "PBEsol": 13.79, "LDA": 13.57, "HSE06": 12.69}, "static_permittivity_11": {"r²SCAN+rVV10": 9.88, "r²SCAN": 9.94, "PBEsol": 10.46, "LDA": 10.24, "HSE06": 9.63}, "optical_permittivity_33": {"r²SCAN+rVV10": 5.47, "r²SCAN": 5.45, "PBEsol": 5.98, "LDA": 5.91, "HSE06": 5.16}, "optical_permittivity_11": {"r²SCAN+rVV10": 5.25, "r²SCAN": 5.23, "PBEsol": 5.7, "LDA": 5.64, "HSE06": 4.96}, "e33_C_per_m2": {"r²SCAN+rVV10": 2.21, "r²SCAN": 2.1, "PBEsol": 2.27, "LDA": 2.42, "HSE06": 2.17}, "e31_C_per_m2": {"r²SCAN+rVV10": -0.68, "r²SCAN": -0.64, "PBEsol": -0.69, "LDA": -0.73, "HSE06": -0.66}, "e15_C_per_m2": {"r²SCAN+rVV10": -0.26, "r²SCAN": -0.24, "PBEsol": -0.27, "LDA": -0.28, "HSE06": -0.25}, "d33_pm_per_V": {"r²SCAN+rVV10": 18.0, "r²SCAN": 16.3, "PBEsol": 20.9, "LDA": 22.9, "HSE06": 17.1}, "d31_pm_per_V": {"r²SCAN+rVV10": -6.7, "r²SCAN": -6.1, "PBEsol": -7.8, "LDA": -8.5, "HSE06": -6.3}, "d15_pm_per_V": {"r²SCAN+rVV10": -2.8, "r²SCAN": -2.7, "PBEsol": -3.1, "LDA": -3.1, "HSE06": -2.6}, "d33f_pm_per_V": {"r²SCAN+rVV10": 10.03, "r²SCAN": 9.38, "PBEsol": 11.16, "LDA": 11.73, "HSE06": 9.72}, "e31f_C_per_m2": {"r²SCAN+rVV10": -1.99, "r²SCAN": -1.84, "PBEsol": -2.11, "LDA": -2.33, "HSE06": -1.91}, "thickness_coupling_kt2_percent": {"r²SCAN+rVV10": 16.2, "r²SCAN": 14.6, "PBEsol": 17.2, "LDA": 19.1, "HSE06": 15.8}, "C33_GPa": {"r²SCAN+rVV10": 221, "r²SCAN": 224, "PBEsol": 203, "LDA": 207, "HSE06": 223}, "C11_GPa": {"r²SCAN+rVV10": 303, "r²SCAN": 301, "PBEsol": 287, "LDA": 302, "HSE06": 306}, "C12_GPa": {"r²SCAN+rVV10": 148, "r²SCAN": 144, "PBEsol": 144, "LDA": 155, "HSE06": 146}, "C13_GPa": {"r²SCAN+rVV10": 131, "r²SCAN": 127, "PBEsol": 127, "LDA": 137, "HSE06": 129}, "C44_GPa": {"r²SCAN+rVV10": 92, "r²SCAN": 92, "PBEsol": 86, "LDA": 90, "HSE06": 95}, "sound_speed_along_c_km_per_s": {"r²SCAN+rVV10": 8.05, "r²SCAN": 8.06, "PBEsol": 7.76, "LDA": 7.83, "HSE06": 8.08}, "gap_eV": {"r²SCAN+rVV10": 3.7, "r²SCAN": 3.72, "PBEsol": 3.18, "LDA": 3.22, "HSE06": 4.49}, "lattice_constants_A": {"r²SCAN+rVV10": [3.273, 5.078], "r²SCAN": [3.277, 5.095], "PBEsol": [3.276, 5.072], "LDA": [3.251, 5.018], "HSE06": [3.275, 5.084]}, "what_explains_them_in_r²SCAN+rVV10": {"c_over_a": 1.551, "mean_u": 0.3909, "least_and_most_buckling_of_a_column_A": [0.38, 0.66], "volume_per_cation_site_A3": 23.56, "density_g_per_cm3": 4.064, "by_element": {"Al": {"coordination": 4.0, "bond_A": 1.905, "bader_charge_e": 2.49, "born_charge_11_33_e": [2.65, 2.72], "shift_against_N_pm_per_MV_per_cm": 0.25, "shift_against_N_pm_per_percent_of_strain": 0.98}, "Ga": {"coordination": 4.0, "bond_A": 1.963, "bader_charge_e": 1.64, "born_charge_11_33_e": [2.67, 2.85], "shift_against_N_pm_per_MV_per_cm": 0.3, "shift_against_N_pm_per_percent_of_strain": 0.84}, "Sc": {"coordination": 4.0, "bond_A": 2.075, "bader_charge_e": 1.89, "born_charge_11_33_e": [3.02, 3.26], "shift_against_N_pm_per_MV_per_cm": 0.44, "shift_against_N_pm_per_percent_of_strain": 2.36}, "N": {"coordination": 3.8, "bond_A": 1.961, "bader_charge_e": -2.08, "born_charge_11_33_e": [-2.78, -2.93]}}, "largest_shear_stress_that_the_held_shape_leaves_GPa": 0.4, "effective_polar_frequency_11_33_per_cm": [584, 483], "ions'_part_of_the_permittivity_33": {"linear": 7.51, "between fields of ±1 MV/cm": 7.5}, "with_the_ions_clamped": {"e33_C_per_m2": -0.66, "C33_GPa": 364}, "ions'_part_of_e33_C_per_m2": {"linear": 2.87, "between strains of ±0.5%": 2.87}}}}, "changes": {"from": "AlN with Sc on 33.3% of the cation sites, stress-free", "the wurtzite phase's static permittivity along c": {"r²SCAN+rVV10": 0.05, "r²SCAN": 0.08, "PBEsol": -0.12, "LDA": -0.19, "HSE06": -0.09, "methods_agree_on_the_sign": "no"}, "the wurtzite phase's e33, in C/m²": {"r²SCAN+rVV10": -0.31, "r²SCAN": -0.31, "PBEsol": -0.42, "LDA": -0.43, "HSE06": -0.36, "methods_agree_on_the_sign": "yes"}, "the wurtzite phase's d33 with its plane clamped, in pm/V": {"r²SCAN+rVV10": -2.03, "r²SCAN": -1.94, "PBEsol": -3.36, "LDA": -3.56, "HSE06": -2.45, "methods_agree_on_the_sign": "yes"}, "the wurtzite phase's thickness coupling kt², in %": {"r²SCAN+rVV10": -4.8, "r²SCAN": -4.7, "PBEsol": -6.8, "LDA": -7.3, "HSE06": -5.6, "methods_agree_on_the_sign": "yes"}, "the wurtzite phase's C33, in GPa": {"r²SCAN+rVV10": 12, "r²SCAN": 11, "PBEsol": 18, "LDA": 20, "HSE06": 15, "methods_agree_on_the_sign": "yes"}}, "r²SCAN+rVV10_structure_of_the_wurtzite_phase": {"cell_A": [[9.82, 0.0, 0.0], [0.0, 11.339, 0.0], [0.0, 0.0, 10.156]], "fractional_positions": {"Al": "0.9994 0.0088 0.9989; 0.9973 0.1600 0.2514; 0.9947 0.0067 0.5039; 0.9949 0.1678 0.7522; 0.1584 0.9256 0.2558; 0.9911 0.4953 0.5088; 0.9968 0.6697 0.7461; 0.1597 0.9206 0.7496; 0.3337 0.1669 0.2603; 0.5052 0.4083 0.2587; 0.3401 0.4977 0.0092; 0.5005 0.7481 0.9999; 0.5076 0.9196 0.2567; 0.5114 0.7501 0.5039; 0.5031 0.9118 0.7472; 0.8335 0.2447 0.0023; 0.6689 0.1623 0.2557; 0.8331 0.2487 0.5028; 0.6761 0.5008 0.5033; 0.8400 0.9220 0.7484", "Ga": "0.1651 0.2435 0.0028; 0.1533 0.2526 0.5009; 0.1640 0.4145 0.7547; 0.9950 0.6708 0.2571; 0.5099 0.2493 0.5000; 0.6724 0.9986 0.5043; 0.6748 0.1631 0.7505; 0.8321 0.4124 0.7511; 0.6616 0.4974 0.0020; 0.8367 0.9225 0.2545; 0.8296 0.7510 0.5065; 0.6716 0.6690 0.7522", "Sc": "0.1622 0.4108 0.2400; 0.9978 0.4970 0.9844; 0.1599 0.7556 0.9997; 0.1585 0.7545 0.4929; 0.3328 0.9968 0.0043; 0.5012 0.2530 0.0024; 0.3359 0.9973 0.4856; 0.3290 0.1629 0.7375; 0.5049 0.4183 0.7424; 0.3382 0.6726 0.2413; 0.3319 0.4974 0.4883; 0.3331 0.6700 0.7496; 0.6689 0.9984 0.9947; 0.8320 0.4110 0.2483; 0.8334 0.7556 0.9901; 0.6685 0.6686 0.2467", "N": "0.0017 0.0037 0.1879; 0.1651 0.2304 0.1966; 0.9902 0.1652 0.4397; 0.1459 0.4164 0.4436; 0.9995 0.0067 0.6910; 0.1478 0.2528 0.6933; 0.9956 0.1699 0.9404; 0.1829 0.4111 0.9537; 0.9957 0.5117 0.1865; 0.1574 0.7634 0.2097; 0.9854 0.6548 0.4504; 0.1475 0.9295 0.4396; 0.9981 0.5033 0.7008; 0.1531 0.7584 0.7014; 0.9987 0.6669 0.9289; 0.1539 0.9288 0.9368; 0.3358 0.0002 0.2208; 0.5015 0.2444 0.2106; 0.3311 0.1804 0.4498; 0.5189 0.4151 0.4473; 0.3332 0.9825 0.6944; 0.5121 0.2423 0.6926; 0.3290 0.1666 0.9416; 0.4954 0.4253 0.9447; 0.3472 0.4898 0.2018; 0.5051 0.7680 0.1842; 0.3465 0.6774 0.4495; 0.5179 0.9075 0.4417; 0.3226 0.4969 0.6906; 0.5128 0.7538 0.6892; 0.3391 0.6607 0.9638; 0.4990 0.9022 0.9326; 0.6648 0.0031 0.2017; 0.8339 0.2337 0.1897; 0.6746 0.1649 0.4436; 0.8328 0.4120 0.4552; 0.6697 0.9949 0.6998; 0.8371 0.2468 0.6896; 0.6764 0.1709 0.9412; 0.8201 0.4041 0.9461; 0.6552 0.4915 0.1938; 0.8411 0.7604 0.1944; 0.6673 0.6631 0.4516; 0.8395 0.9184 0.4490; 0.6810 0.5074 0.6888; 0.8375 0.7572 0.7019; 0.6563 0.6624 0.9470; 0.8482 0.9288 0.9329"}}, "run_times": ["one phase's search with PET-MAD, and its r²SCAN+rVV10 relaxations in our DFT code, 2 runs (96 atoms): 175 to 207 s each on 8 vCPUs (AMD EPYC).", "r²SCAN+rVV10 relaxations and responses to fields and strains, for 1 phase, in our DFT code (96 atoms): 853 s on 16 vCPUs (AMD EPYC).", "the phases relaxed again in r²SCAN, in our DFT code, with steps from PET-MAD (96 atoms): 53 s on 8 vCPUs (AMD EPYC).", "r²SCAN relaxations and responses to fields and strains, for 1 phase, in our DFT code (96 atoms): 626 s on 16 vCPUs (AMD EPYC).", "the phases relaxed again in PBEsol, in our DFT code, with steps from PET-MAD (96 atoms): 34 s on 8 vCPUs (AMD EPYC).", "PBEsol relaxations and responses to fields and strains, for 1 phase, in our DFT code (96 atoms): 468 s on 16 vCPUs (AMD EPYC).", "the phases relaxed again in LDA, in our DFT code, with steps from PET-MAD (96 atoms): 45 s on 8 vCPUs (AMD EPYC).", "LDA relaxations and responses to fields and strains, for 1 phase, in our DFT code (96 atoms): 338 s on 16 vCPUs (AMD EPYC).", "HSE06 relaxations and responses to fields and strains, for 1 phase, in our DFT code (96 atoms): 144 s on one H200."]}